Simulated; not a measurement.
{"formula": "Ti7VN8", "space_group": "Fm-3m", "property": "relaxed structure and formation energy", "method": {"name": "r²SCAN", "program": "dft", "known_error": "On magnetic metals in our tests, it missed measured formation enthalpies by 0.08 eV per atom and volumes by 2% on average. Its competing phases and elements may have used one too. Put on one zero, their energies agreed within 0.13 meV per atom in nine of ten, but about one magnetic run in fifty ended in another state."}, "notes": ["A learned potential took the relaxation's first steps, and DFT finished it. No distortion of lower symmetry was looked for, except any that an order of spins or orbitals brings, so the crystal may be unstable against one.", "The hull is built from a list of measured and predicted phases of these elements, in the same method. Most of those were relaxed by a learned potential and then loosely by DFT, which in a few left the potential's cell as it was.", "In our tests the cohesive energies of 22 transition metals missed by 0.4 eV per atom on average, and a compound carries its elements' errors in proportion.", "The states at the Fermi level are averaged over about 0.1 eV.", "A label such as Ti1 counts that element's sites, in the structure's order.", "The formation energy is relative to ω-Ti (lower in r²SCAN than its usual form), bcc V and N₂ molecules.", "Our list of phases has no other structure of this formula, so none was compared.", "r²SCAN can give a metal moments that are too large, or that the real one lacks, and can choose the wrong order."], "structure": {"cell": {"a": 8.452}, "sites": [["Ti", "4a", 0, 0, 0], ["Ti", "24d", 0, 0.25, 0.25], ["V", "4b", 0.5, 0.5, 0.5], ["N", "8c", 0.25, 0.25, 0.25], ["N", "24e", 0.249, 0, 0]], "relaxed_in": "r²SCAN", "before_relaxation": {"source": "an ordered model of a disordered alloy, made by putting other elements into a structure from the Materials Project or the Crystallography Open Database and relaxing it with the learned potential PET-OMat", "space_group": "Fm-3m", "cell": {"a": 8.476}, "sites": [["Ti", "4a", 0, 0, 0], ["Ti", "24d", 0, 0.25, 0.25], ["V", "4b", 0.5, 0.5, 0.5], ["N", "8c", 0.25, 0.25, 0.25], ["N", "24e", 0.25, 0, 0]]}}, "values": {"formation_energy_eV_per_atom": -1.864, "energy_above_hull_meV_per_atom": 5, "cohesive_energy_eV_per_atom": 6.6, "band_gap_eV": 0.0, "states_at_fermi_level_per_eV_per_atom": 0.36, "unenhanced_sommerfeld_coefficient_mJ_per_K2_per_mol_of_atoms": 0.85, "density_g_per_cm3": 5.48, "volume_Å3_per_atom": 9.43, "magnetic_order": "ferrimagnetic", "kind_of_order_is_decided_in_this_method": true, "net_moment_μB_per_formula_unit": 1.14, "dimensions_of_bonding": 3, "is_polar": false, "nearest_neighbours_Å": {"Ti–N": 2.1, "V–N": 2.12}, "neighbours": {"Ti1": "6 N at 2.10 Å and 12 Ti at 2.99 Å [TiN₆ octahedron]", "Ti2": "6 N at 2.11 Å, 10 Ti at 2.99 Å and 2 V at 2.99 Å [TiN₆ octahedron]", "V": "6 N at 2.12 Å and 12 Ti at 2.99 Å [VN₆ octahedron]", "N1": "6 Ti at 2.11 Å", "N2": "5 Ti (1 at 2.10 and 4 at 2.11 Å) and 1 V at 2.12 Å"}, "lowest_mixture_of_other_formulas": [{"formula": "TiN", "space_group": "Fm-3m", "share_of_atoms": 0.875, "formation_energy_eV_per_atom": -1.943, "structure_is_from": "the Materials Project"}, {"formula": "VN", "space_group": "P-6m2", "share_of_atoms": 0.125, "formation_energy_eV_per_atom": -1.355, "structure_is_from": "the Materials Project"}], "energy_above_that_mixture_meV_per_atom": 5}, "run_times": {"relaxation_and_ground_state": ["The learned potential PET-OMat, first guess at the structure, which DFT may not use (16 atoms): 11 s on 4 vCPUs (AMD EPYC).", "r²SCAN single point, 14 runs: from 5 s (16 atoms, 4×4×4 k-mesh, spin-polarised) to 49 s (32 atoms, 256 k-points, spin-polarised, light settings) on 4 vCPUs, summing to 3.6 min.", "r²SCAN single point (64 atoms, 128 k-points, spin-polarised, light settings): 4 s on one H100 GPU.", "r²SCAN single point, 2 runs (spin-polarised): 83 s (32 atoms, 864 k-points) and 2.1 min (64 atoms, 256 k-points) on 16 vCPUs.", "r²SCAN relaxation (16 atoms, 7×7×7 k-mesh, spin-polarised, 5 steps): 60 s on 4 vCPUs (AMD EPYC 7R43).", "r²SCAN relaxation, 2 runs (spin-polarised): 22 s (32 atoms, 196 k-points, 4 steps) and 24 s (16 atoms, 7×7×7 k-mesh, 6 steps) on 16 vCPUs.", "r²SCAN relaxation (64 atoms, 100 k-points, spin-polarised, 4 steps): 5 s on one H100 GPU.", "r²SCAN single point with band energies (16 atoms, 11×11×11 k-mesh, bands at 68 k-points, spin-polarised): 77 s on 4 vCPUs (Intel Xeon Platinum 8259CL).", "Together these used 92 vCPU-minutes and 8 s of an H100."]}}